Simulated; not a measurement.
{"formula": "LaIrGaN", "space_group": "P4/nmm", "property": "relaxed structure and formation energy", "method": {"name": "r²SCAN", "program": "dft", "known_error": "On compounds other than oxides and halides in our tests, it missed measured formation enthalpies by 0.06 eV per atom and volumes by 1.6% on average. Its competing phases and elements may have used any of our builds. Put on one zero, their energies agreed within 0.13 meV per atom in nine of ten, but about one magnetic run in fifty ended in another state."}, "notes": ["A learned potential took the relaxation's first steps, and DFT finished it. No distortion of lower symmetry was looked for, except any that an order of spins or orbitals brings, so the crystal may be unstable against one.", "The values with spin–orbit coupling rest on a further run, with no atom moved. All the others leave it out.", "The hull is built from a list of measured and predicted phases of these elements, in the same method. Most of those were relaxed by a learned potential and then loosely by DFT, which in a few left the potential's cell as it was.", "In our tests the cohesive energies of 22 transition metals missed by 0.4 eV per atom on average, and a compound carries its elements' errors in proportion.", "The states at the Fermi level are averaged over about 0.1 eV.", "The formation energy is relative to double hcp La, fcc Ir, α-Ga and N₂ molecules.", "Our list of phases has no other structure of this formula, so none was compared."], "values": {"formation_energy_eV_per_atom": -0.97, "energy_above_hull_meV_per_atom": 36, "cohesive_energy_eV_per_atom": 5.64, "band_gap_eV": 0.0, "states_at_fermi_level_per_eV_per_atom": 0.34, "unenhanced_sommerfeld_coefficient_mJ_per_K2_per_mol_of_atoms": 0.79, "density_g_per_cm3": 9.85, "volume_Å3_per_atom": 17.48, "magnetic_order": "none", "formation_energy_with_spin_orbit_eV_per_atom": -0.971, "band_gap_with_spin_orbit_eV": 0.0, "states_at_fermi_level_with_spin_orbit_per_eV_per_atom": 0.34, "dimensions_of_bonding": 3, "is_polar": false, "nearest_neighbours_Å": {"Ga–N": 1.93, "La–N": 2.34, "Ir–Ga": 2.45}, "neighbours": {"La": "5 N (1 at 2.34 and 4 at 2.84 Å), 4 Ga at 3.27 Å, 4 Ir at 3.66 Å and 8 La (4 at 3.85 and 4 at 4.00 Å)", "Ir": "4 Ga at 2.45 Å and 4 Ir at 2.83 Å", "Ga": "1 N at 1.93 Å, 4 Ir at 2.45 Å and 4 La at 3.27 Å", "N": "1 Ga at 1.93 Å and 5 La (1 at 2.34 and 4 at 2.84 Å) [NGaLa₅ octahedron, uneven bonds, angles 84 to 96°]"}, "shortest_distances_of_other_pairs_Å": {"Ga–Ga": 4.0}, "lowest_mixture_of_other_formulas": [{"formula": "LaIr3Ga2", "space_group": "P6/mmm", "share_of_atoms": 0.5, "formation_energy_eV_per_atom": -0.749, "structure_is_by_analogy": true}, {"formula": "La2GaN3", "space_group": "C2/c", "share_of_atoms": 0.5, "formation_energy_eV_per_atom": -1.264, "structure_is_from": "the Materials Project"}], "energy_above_that_mixture_meV_per_atom": 36}, "structure": {"origin_choice": 2, "cell": {"a": 3.999, "c": 8.743}, "sites": [["La", "2c", 0.25, 0.25, 0.3502], ["Ir", "2a", 0.75, 0.25, 0], ["Ga", "2c", 0.25, 0.25, 0.8383], ["N", "2c", 0.25, 0.25, 0.6178]], "relaxed_in": "r²SCAN", "before_relaxation": {"source": "a calculated one from the Alexandria database", "space_group": "P4/nmm", "origin_choice": 2, "cell": {"a": 3.993, "c": 8.888}, "sites": [["La", "2c", 0.25, 0.25, 0.3532], ["Ir", "2a", 0.75, 0.25, 0], ["Ga", "2c", 0.25, 0.25, 0.8342], ["N", "2c", 0.25, 0.25, 0.6158]]}}, "notes_on_the_results": {"notes": ["Through its 5 N, La shares edges with 8 La, and corners with 4 La (La–N–La 169°). That count leaves out Ir and Ga.", "No lower state came from starting with parallel or opposed spins. The first, coarse run had moments, which died in the relaxation."]}, "run_times": {"relaxation_and_ground_state": ["The learned potential PET-MAD, first guess at the structure, which DFT may not use (8 atoms): 12 s on 4 vCPUs (AMD EPYC).", "r²SCAN single point, 8 runs: from 8 s (8 atoms, 256 k-points, light settings) to 21 s (8 atoms, 256 k-points, spin-polarised, light settings) on 4 vCPUs (AMD EPYC), summing to 1.8 min.", "r²SCAN single point, 2 runs (16 atoms, 128 k-points, spin-polarised, light settings): 10 to 12 s each on 16 vCPUs (AMD EPYC).", "r²SCAN relaxation, 3 runs (8 atoms): from 14 s (294 k-points, spin-polarised, 6 steps) to 14 s (648 k-points, 5 steps) on 16 vCPUs (AMD EPYC), summing to 42 s.", "r²SCAN single point with band energies (8 atoms, 294 k-points, bands at 160 k-points): 19 s on 4 vCPUs (AMD EPYC).", "r²SCAN single point with density of states (8 atoms, 128 k-points, 1,024-point k-mesh for the density of states): 16 s on 4 vCPUs (AMD EPYC).", "r²SCAN+SOC single point with density of states (8 atoms, 128 k-points, 1,024-point k-mesh for the density of states): 17 s on 16 vCPUs (AMD EPYC).", "Together these used 32 vCPU-minutes."]}}